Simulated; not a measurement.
{"formula": "Sr(BF4)(PF6)", "space_group": "P-62m", "property": "second-order optical susceptibility", "method": {"name": "r²SCAN perturbation theory to third order, for the electrons at low frequency with the ions held", "program": "The DFT code, with our own scripts for the figures over directions", "known_error": "In our tests on 17 crystals with gaps over 1.5 eV in r²SCAN, a main entry was typically 15% from the one measured with infrared light and at worst 3 times it, in NaNO₂, and small entries were far rougher."}, "notes": ["The response has local fields but no excitons, and keeps r²SCAN's own gap, which is about 8.6 eV on its k-mesh, though a mesh can miss the band edges.", "d is half of χ⁽²⁾, in Voigt's notation with x along a and z along c. Symmetry, and Kleinman's at low frequency, gives the entries that aren't listed, and all change sign in the inverted crystal.", "A powder's d is Kurtz and Perry's root mean square over orientations, which ignores phase matching. The largest d is a size, without its sign.", "Miller's ratio is the powder's d over the cube of the mean linear susceptibility.", "The remaining notes are on the crystal's structure and ground state.", "The gap of a halide in r²SCAN is typically 25 to 35% too narrow, by our tests."], "caution": "Some of these results are doubtful; see the notes after them.", "structure": {"cell": {"a": 10.005, "c": 5.909}, "sites": [["Sr", "1a", 0, 0, 0], ["Sr", "2d", "1/3", "2/3", 0.5], ["B", "3g", 0.2485, 0, 0.5], ["P", "3f", 0.5589, 0, 0], ["F", "3f", 0.4006, 0, 0], ["F", "3f", 0.7199, 0, 0], ["F", "6i", 0.1685, 0, 0.3064], ["F", "6k", 0.1312, 0.3955, 0.5], ["F", "12l", 0.1329, 0.6268, 0.1942]], "relaxed_in": "r²SCAN", "starting_structure": "a guess, made by putting other elements into another crystal's structure, and relaxing or resizing it with learned potentials"}, "values": {"powder_d_pm_per_V": 0.0, "largest_d_with_pump_and_harmonic_polarised_alike_pm_per_V": 0.01, "light_polarised_for_that_d": "along a", "d_pm_per_V": {"d11": 0.01}, "refractive_indices_for_light_polarised": {"across c": 1.365, "along c": 1.368}, "miller_ratio_pm_per_V": 0.006}, "ground_state": {"method": "r²SCAN", "program": "dft", "energy_above_hull_meV_per_atom": 0, "magnetic_order": "none"}, "notes_on_the_results": {"notes": ["A vibration at Γ is imaginary, at 39i cm⁻¹, so in r²SCAN the crystal would distort, unless zero-point motion or heat holds it. The values are for the structure as it stands."]}, "run_times": {"this_property": ["r²SCAN DFPT Raman tensors and χ⁽²⁾ with their ground state (39 atoms, 12 k-points, further k-points of its own for the field's response): 2.8 min on 16 vCPUs (Intel Xeon)."]}}